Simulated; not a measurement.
{"formula": "CuSiO3", "space_group": "Pmma", "property": "a calculation that gave no result", "of": {"calculation": "the peeling of one layer"}, "method": {"name": "the peeling of one layer, for the crystal as relaxed in r²SCAN+rVV10", "program": "The DFT code for the ground state"}, "notes": ["The remaining notes are on the crystal's structure and ground state.", "A non-collinear magnetic order, of which none was calculated, may be lower.", "Without a U, the gap in r²SCAN+rVV10 of a compound with moments on an open d shell can be several times too narrow.", "r²SCAN+rVV10 can choose the wrong magnetic order, or give one to a crystal that really has none."], "structure": {"cell": {"a": 8.579, "b": 2.833, "c": 4.612}, "sites": [["Cu", "2a", 0, 0, 0], ["Si", "2f", 0.25, 0.5, 0.4125], ["O", "2e", 0.25, 0, 0.6014], ["O", "4j", 0.0938, 0.5, 0.2165]], "relaxed_in": "r²SCAN+rVV10", "starting_structure": "a calculated one from the Materials Project"}, "ground_state": {"method": "r²SCAN+rVV10", "program": "dft", "energy_above_hull_meV_per_atom": 56, "magnetic_order": "antiferromagnetic"}, "notes_on_the_results": {"notes": ["One of the crystal's layers was to be taken out into vacuum, but its cell was still changing at our limit on its steps.", "The remaining notes are on the crystal's structure and ground state.", "An estimate puts this formula's other structure higher. It rests on a stored DFT result in the DFT code's r²SCAN, shifted by a fit to the scale of the DFT code's r²SCAN+rVV10. Only the shift depends on a structure that a learned potential relaxed."]}, "run_times": {"this_calculation": ["r²SCAN+rVV10 single point, 2 runs (40 atoms, spin-polarised): 15 s (36 k-points) and 1.7 min (6 k-points, cell with vacuum) on 16 vCPUs (AMD EPYC).", "r²SCAN+rVV10 relaxation in a fixed cell, 11 runs (40 atoms, 6 k-points, spin-polarised, cell with vacuum): from 2.1 min (4 steps) to 8.9 min (6 steps) on 16 vCPUs, summing to 57 min.", "Together these used 16 vCPU-hours."]}}